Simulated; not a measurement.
{"formula": "Sr2ZrTe4", "space_group": "Pbam", "property": "electronic permittivity and Born charges", "method": {"name": "HSE06 perturbation theory, with the ions held, on the structure from r²SCAN+rVV10", "program": "dft", "known_error": "In our tests of HSE06 on 19 crystals without moments, the electronic permittivity was typically 2% from the measured one, and at worst 35% too low."}, "notes": ["The values leave out spin–orbit coupling.", "The remaining notes are on the crystal's structure and ground state.", "Without spin–orbit coupling, a narrow gap in r²SCAN+rVV10 of a compound of Sb, Te, Hg or Tl can be too wide as well as too narrow.", "With spin–orbit coupling a gap in r²SCAN+rVV10 is usually too narrow, so it needn't be nearer the real one than the gap without."], "caution": "Some of these results are doubtful; see the notes after them.", "values": {"electronic_permittivity": null, "refractive_index": null, "principal_refractive_indices": null, "birefringence": null, "reflectance_below_the_gap": null, "electronic_polarisability_Å3_per_formula_unit": null, "electronic_permittivity_tensor": null, "born_charges_e": null}, "structure": {"cell": {"a": 8.218, "b": 13.367, "c": 4.445}, "sites": [["Sr", "4g", 0.0968, 0.3206, 0], ["Zr", "2b", 0, 0, 0.5], ["Te", "4g", 0.2282, 0.0511, 0], ["Te", "4h", 0.1186, 0.7975, 0.5]], "relaxed_in": "r²SCAN+rVV10", "starting_structure": "a guess, made by putting other elements into a known structure and scaling its cell"}, "ground_state": {"method": "r²SCAN+rVV10", "program": "dft", "energy_above_hull_meV_per_atom": 88, "magnetic_order": "none"}, "notes_on_the_results": {"notes": ["The numbers that follow are only as calculated, and are too unsure to count as results. The response to a field didn't converge with the k-points of our usual mesh, and no finer one was run.", "Electronic permittivity ε∞, with the ions held: 6.66 along a, 7.47 along b and 8.55 along c, with a mean of 7.56. Well below the gap and above the vibrations, the mean gives a refractive index of 2.750, and the birefringence is 0.343.", "Born charges in e, as means over directions: Sr +2.50 (principal values +2.05, +2.08 and +3.38), Zr +5.68 (principal values +3.29, +5.51 and +8.25), Te1 −2.85 (principal values −3.99, −2.82 and −1.75), Te2 −2.49 (principal values −3.33, −2.18 and −1.97).", "Where the gap without exact exchange is narrow or closed, as it is here, HSE06's electronic permittivity can be far off.", "The structure's stability wasn't tested in HSE06. In r²SCAN+rVV10 a vibration at Γ is imaginary, at 24i cm⁻¹."]}, "run_times": {"this_property": ["HSE06 single point (14 atoms, 16 k-points): 24 s on 16 vCPUs (Intel Xeon).", "HSE06 DFPT permittivity and Born charges with their ground state (14 atoms, 16 k-points): 19 min on 32 vCPUs (Intel Xeon).", "Together these used 10 vCPU-hours."]}}